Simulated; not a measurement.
{"formula": "Cu2CdSiTe4", "space_group": "I-42m", "property": "point defect", "of": {"defect": "Li on Cd's site"}, "method": {"name": "HSE06 supercell at one k-point, with the atoms held where r²SCAN+rVV10 left them after a search in PBEsol, and corrected for its size", "program": "VASP 6.6.1, with our DFT code for the band gap and the permittivities, and pydefect 0.10.1 for the correction", "known_error": "Only two deep acceptors' levels were checked, which were 0.06 and 0.13 eV deeper than measured."}, "notes": ["Charges from +1 to −1 were calculated, in a supercell of 48 atoms whose images lie 11.3 Å apart. There, at one mean-value k-point, away from Γ, VASP relaxed six defect structures with PBEsol, and then, with r²SCAN+rVV10, the best at each charge that the defect held. A relaxation stops, often at its first step in the second functional, once it is predicted to gain under 4 meV more in the first or 8 meV in the second, and that gain is counted. One that runs out of steps may have up to 50 meV left. The size correction (after Kumagai and Oba) uses a static permittivity of 12.4 to 12.6 by axis.", "Only the nearest neighbours are listed, so longer bonds may be left out.", "A shallow level's depth isn't the hybrid's own, since the model takes its mass and permittivity from the study in r²SCAN.", "The remaining notes are on the crystal's structure and ground state.", "r²SCAN+rVV10 puts Cu's and Ag's filled d levels too high, so such a compound's gap is typically 0.6 to 1.1 eV too narrow, and can close.", "With spin–orbit coupling a gap in r²SCAN+rVV10 is usually too narrow, so it needn't be nearer the real one than the gap without."], "caution": "Some of these results are doubtful; see the notes after them.", "structure": {"cell": {"a": 6.116, "c": 11.785}, "sites": [["Cu", "4d", 0, 0.5, 0.25], ["Cd", "2a", 0, 0, 0], ["Si", "2b", 0, 0, 0.5], ["Te", "8i", 0.2299, 0.2299, 0.3652]], "relaxed_in": "r²SCAN+rVV10", "starting_structure": "a calculated one from the Materials Project"}, "values": {"host_band_gap_eV": 1.29, "stable_charges": [0, -1], "transition_levels": [{"charges": "0/-1", "above_valence_band_eV": 0.04, "below_conduction_band_eV": 1.25, "kind": "shallow acceptor"}]}, "ground_state": {"method": "r²SCAN+rVV10", "program": "our DFT code", "energy_above_hull_meV_per_atom": 8, "magnetic_order": "none"}, "notes_on_the_results": {"notes": ["VASP then ran HSE06 on two of the defect's structures and on the perfect cell, with the atoms held. Those are the states that were stable in r²SCAN or might become so, and the hybrid hasn't tested any other charge. The valence-band top is the perfect cell's highest level, moved by r²SCAN's step from its k-point to the true top, and the gap of 1.3 eV is HSE06's by our DFT code. These values leave out spin–orbit coupling, which narrows the ground state's gap by 0.17 eV.", "As the Fermi level rises through the gap, the defect's charge goes from 0 to −1. (0/−1) is shallow: no deeper state of its hole was found, and a hydrogen-like model with a calculated band mass of 0.46 free-electron masses binds it by roughly 0.04 eV. No positive state was found to be stable in the gap.", "Counting from the valence-band top, the study from r²SCAN+rVV10's energies, in the same gap, has (0/−1) shallow, about 0.04 eV from the valence-band top by a hydrogen-like model.", "At a charge of −1, it has 4 Te at 2.75 Å, where Cd had 4 Te at 2.83 Å.", "In HSE06 some of the charge is in a band at a charge of 0, so that state is left out.", "These further numbers aren't settled. A state at a charge of 0 isn't counted, since some of the charge is in a band. If it is counted, then by HSE06's own states, at 0 and −1, (0/−1) lies 0.10 eV above the valence-band top. The energy of so spread a hole depends on the cell. At its one k-point, the perfect crystal's highest filled level lies 0.15 eV below the valence-band top, and the hole gains up to 0.10 eV by exchange with itself."]}, "run_times": {"this_property": ["Our DFT code, r²SCAN single point, 2 runs (8 atoms): 11 s (75 k-points) and 17 s (200 k-points) on 4 vCPUs (Intel Xeon).", "Our DFT code, r²SCAN single point with band energies, 3 runs (8 atoms, 5×5×5 k-mesh): from 7 s (bands at 4 k-points) to 17 s (bands at 70 k-points) on 4 vCPUs (AMD EPYC), summing to 32 s.", "Our DFT code, HSE06 single point with band energies (8 atoms, 75 k-points, bands at 3 k-points): 75 s on 16 vCPUs (Intel Xeon).", "Our DFT code, r²SCAN DFPT Γ-point phonons, permittivity and Born charges with their ground state (8 atoms, 200 k-points, further k-points of its own for the field's response): 4.3 min on 4 vCPUs (Intel Xeon 6975P-C).", "pydefect, finite-size charge corrections, 6 runs: 2 to 3 s each on 4 vCPUs, summing to 13 s.", "Its runs, timed or not, include those on the perfect crystal, and the semilocal search for the defect's structures."]}}